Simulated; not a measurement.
{"formula": "Sr3AlP3", "space_group": "Cmce", "property": "doping limits", "method": {"name": "r²SCAN+rVV10 supercells of the charged native defects, at one k-point, corrected for their size, and set against HSE06's band edges", "program": "VASP 6.6.1, with our DFT code for the band edges and the permittivity, and pydefect 0.10.1 for the correction", "known_error": "Where two crystals' limits differed by 0.75 eV or more, the one with the lower value had reached the higher measured carrier density in 26 of 26 p-type pairs, mostly against three oxides, and 36 of 47 n-type ones, and in wide gaps the limits can be too hopeful by 0.7 eV or more."}, "notes": ["The limits are from vacancies of Sr, Al and P; interstitial Sr, Al and P; the antisites P on Sr, P on Al, Sr on P, Al on Sr and Al on P. Net charges are in brackets, with any spin. With its electrons paired, each is taken at its usual charges, or, if it has none, at growing charges of both signs, up to one that is too great for it, and beyond 4 only as far as its ions' full charges lead. Unpaired electrons are tried where one of those states has a level for them. A listed state needn't be the defect's stable one anywhere in the gap, and at a high charge may include carriers that the host traps beside it. The supercell has 56 atoms, and its images lie 9.9 Å apart. There, at one mean-value k-point, away from Γ, VASP relaxed 103 defect structures with PBEsol, and then, with r²SCAN+rVV10, each defect's best at each charge that it held. A relaxation stops, often at its first step in the second functional, once it is predicted to gain under 4 meV more in the first or 8 meV in the second, and that gain is counted. One that runs out of steps may have up to 50 meV left. The size correction (after Kumagai and Oba) uses a static permittivity of 14.5 to 16.3 by axis.", "A limit is the Fermi level at which the first of these native defects costs nothing, and says nothing of whether a dopant dissolves or is shallow.", "The remaining notes are on the crystal's structure and ground state.", "The gap in r²SCAN+rVV10 is typically 20 to 30% too narrow, by our tests."], "caution": "The crystal's structure or ground state is in some doubt; see the notes after the results.", "values": {"host_band_gap_eV": 1.79, "p_type_limit_above_valence_band_eV": 0.02, "n_type_limit_below_conduction_band_eV": -0.17, "growth_for_these_limits": "the best for each doping"}, "structure": {"cell": {"a": 18.642, "b": 6.435, "c": 12.372}, "sites": [["Sr", "8f", 0, 0.1688, 0.1529], ["Sr", "16g", 0.1772, 0.1848, 0.8684], ["Al", "8d", 0.4159, 0, 0], ["P", "8f", 0, 0.2075, 0.4003], ["P", "16g", 0.1576, 0.2004, 0.6189]], "relaxed_in": "r²SCAN+rVV10", "starting_structure": "a calculated one from the Alexandria database"}, "ground_state": {"method": "r²SCAN+rVV10", "program": "our DFT code", "energy_above_hull_meV_per_atom": 0, "magnetic_order": "none"}, "notes_on_the_results": {"notes": ["Aligned by the mean electrostatic potential, HSE06's valence-band top lies 0.29 eV below r²SCAN+rVV10's, and its conduction-band bottom 0.12 eV above r²SCAN+rVV10's, whose gap is 1.39 eV with the supercell's settings. The chemical potentials are bounded by the crystal's competing phases, calculated in our DFT code with r²SCAN+rVV10 at 0 K. Any lower form of its own formula is ignored.", "p-type limit: 0.02 eV, counted from the valence-band top into the gap. With the Fermi level there, interstitial Al (3+) and P on Al (2+) cost nothing. By HSE06's edges that is too near the edge to tell whether p-type doping is hindered. This is in the growth that favours p-type doping most, with chemical potentials, counted from the elements at 0 K, of −1.62 eV for Sr, −1.27 eV for Al and −0.90 eV for P, in equilibrium with solid Sr₅P₄ (structure by analogy). The limit depends on how stable solid Sr₅P₄ really is, for which only a predicted structure was used.", "In that growth, with the Fermi level at the valence-band top, the formation energies, in the order in which the donors would pin it, are −0.06 eV for interstitial Al (3+), −0.04 eV for P on Al (2+), 0.35 eV for the P vacancy (3+), 0.52 eV for the P vacancy (2+, spin 1/2), 0.88 eV for interstitial P (3+), 1.31 eV for interstitial P (4+, spin 1/2), 2.45 eV for Sr on P (5+), 2.10 eV for Sr on P (4+, spin 1/2), 1.25 eV for interstitial P (2+, spin 1/2), 1.33 eV for interstitial Al (2+, spin 1/2), 2.30 eV for Sr on P (3+), 1.64 eV for interstitial Sr (2+), 1.65 eV for Al on Sr (2+, spin 1/2), 2.53 eV for P on Sr (3+), 1.03 eV for P on Al (+, spin 1/2), 1.12 eV for the P vacancy (+), 2.41 eV for P on Sr (2+, spin 1/2), 1.43 eV for Al on Sr (+), 1.71 eV for interstitial P (+), 3.48 eV for Sr on P (2+, spin 1/2), 2.57 eV for P on Sr (+), 3.37 eV for interstitial Sr (+, spin 1/2) and 5.53 eV for Sr on P (+). Where a defect costs more at a greater charge, by these energies it never takes that charge with the Fermi level in the gap. Interstitial Al (3+) has 4 P at 2.40 to 2.45 Å.", "n-type limit: −0.17 eV, counted from the conduction-band bottom into the gap, and so inside the band. Only with the Fermi level there would the Al vacancy (3−) cost nothing. By HSE06's edges that is too near the edge to tell whether n-type doping is hindered. This is in the growth that favours n-type doping most, with chemical potentials, counted from the elements at 0 K, of −1.08 eV for Sr, −0.06 eV for Al and −1.85 eV for P, in equilibrium with solid Sr₃Al₂P₄ from the Materials Project and solid SrAl₄ from the Materials Project.", "In that growth, with the Fermi level at the conduction-band bottom, the formation energies, in the order in which the acceptors would pin it, are 0.50 eV for the Al vacancy (3−), 1.30 eV for the Sr vacancy (2−), 1.41 eV for the Al vacancy (2−, spin 1/2), 3.01 eV for P on Sr (3−), 2.12 eV for Al on P (2−), 3.41 eV for P on Sr (2−, spin 1/2), 1.81 eV for Al on P (−, spin 1/2), 2.52 eV for interstitial P (−), 2.77 eV for the Sr vacancy (−, spin 1/2), 4.19 eV for P on Sr (−) and 5.89 eV for Sr on P (−). Where a defect costs more at a greater charge, by these energies it never takes that charge with the Fermi level in the gap. Around the Al vacancy (3−), its 4 nearest P (at first 2.39 Å away) move about 0.25 Å outwards.", "The P vacancy (3−), the P vacancy (−), the P vacancy (2−), interstitial P (3−), interstitial P (2−), P on Sr (5−), P on Sr (4−), Sr on P (3−) and Sr on P (2−) are left out, since each doesn't hold that charge here, and gives electrons to the conduction band or to distant atoms. Whether a defect holds a charge was tested only in PBEsol or r²SCAN, so a state that is left out might be held with the Fermi level between r²SCAN's band edge and HSE06's. The n-type limit lies beyond r²SCAN's own band edge, so such a state could pin the Fermi level sooner. A hole or an electron in a wide orbital that is made of a band's own states is taken to move with that band's edge from r²SCAN to HSE06. The formation energies above include that change, which is 0.12 eV for interstitial Sr (+, spin 1/2), 0.12 eV for interstitial Al (2+, spin 1/2), 0.23 eV for Sr on P (+), 0.29 eV for Al on Sr (2+, spin 1/2) and 0.29 eV for the Sr vacancy (−, spin 1/2).", "The remaining notes are on the crystal's structure and ground state.", "Learned potentials relaxed some other structures of this formula and put them higher, and DFT didn't calculate them, so one may still be lower."]}, "run_times": {"this_property": ["Our DFT code, r²SCAN single point (28 atoms, 12 k-points): 15 s on 4 vCPUs (AMD EPYC).", "Our DFT code, r²SCAN single point (28 atoms, 48 k-points): 19 s on 16 vCPUs (AMD EPYC).", "Our DFT code, r²SCAN single point with band energies (28 atoms, 12 k-points, bands at 31 k-points): 17 s on 16 vCPUs (AMD EPYC).", "Our DFT code, r²SCAN single point with band energies (28 atoms, 12 k-points, bands at 4 k-points): 19 s on 4 vCPUs (AMD EPYC).", "Our DFT code, HSE06 single point (28 atoms, 12 k-points): 90 s on 32 vCPUs (AMD EPYC).", "Our DFT code, r²SCAN single point with band energies (28 atoms, 45 k-points, bands at 4 k-points): 10 s on 16 vCPUs (AMD EPYC).", "Our DFT code, r²SCAN DFPT Γ-point phonons, permittivity and Born charges with their ground state (28 atoms, 45 k-points, further k-points of its own for the field's response): 3.6 min on 16 vCPUs (AMD EPYC).", "pydefect, finite-size charge corrections, 137 runs: 2 to 4 s each on 4 vCPUs, summing to 6.9 min.", "Its runs, timed or not, include those on the perfect crystal, and any on an element, but not those behind its hull of competing phases."]}}